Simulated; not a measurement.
{"film": "amorphous In–Zn oxide (In:Zn = 1:2)", "defect": "an oxygen vacancy", "method": "Plane-wave PAW DFT in VASP 6.6.1, with the potentials In_d, Ga_d_GW, Zn, O and H, at 450 eV, in a periodic amorphous cell of about 72 metal atoms, made self-consistent at the one k-point (¼, ¼, ¼). Each run begins with a rough one in PBEsol, which in a charged cell gives a BRMIX warning, as it starts from neutral atoms. Every run is a single point at a structure that r²SCAN relaxed in our DFT code, in a cell that a learned potential had quenched. A defect's structure is a minimum from a search about one site. It needn't be the lowest there, nor its charge the stable one. The cell has one defect for about 100 O, and a uniform background cancels any charge. Its O are matched to the perfect film's by the least movement, which also names any vacant site, and a distance from the defect is from the nearest of that site and its H. The O K edge is the absorption of X-rays by one O's 1s electron, in the dipole approximation, as the mean of three polarisations. The cell is made self-consistent, without spin, with a whole 1s electron or half of one taken from that O and from the cell, in the meta-GGA r²SCAN or LAK. With that density held, the empty levels are found at four special k-points. A line's energy is its level, plus the cost in total energy of the whole hole in the same functional, plus one constant for each method, which puts crystalline ZnO's highest peak at 537.6 eV, the median of seven published spectra, which span 1.1 eV. Lines are Gaussians, 1 eV wide at half height, and there are no vibrations or excitations of a second electron. Everything is for 528 to 548 eV. The edge is where the cross-section first reaches 0.25 Mb, the mean energy is weighted by it, and a peak is a maximum that stands out by 3% of the highest. An initial-state shift is the depth of r²SCAN's 1s level with no hole, less the mean in the perfect cell. For that, the levels of the half of the atoms that lie furthest from the defect are aligned with the perfect cell's. The O is the hydroxyl's, or at a vacancy the one within 4 Å whose level the vacancy changes most, up or down. It's compared with the O at the same site of the perfect film. A film's spectrum would be the mean over all its O. The initial-state shifts aren't corrected for the charged defect's periodic images or background. In, Ga and Zn count as bonded to O within 2.65, 2.35 and 2.5 Å, and to H within 2.45, 2.2 and 2.25, and H to O within 1.3.", "film's_making": "The film is modelled by 7 cubic, periodic and stoichiometric cells of 156 atoms, with no surface and no hydrogen of their own. A learned potential cooled each from a melt, at 10 K/ps from 1,900 to 700 K, at no pressure. 1 more of this film's cells was dropped for beginning to crystallise. r²SCAN relaxed the cells to zero pressure, though a cube keeps a shear stress of about 1 GPa, and aged them: it put a vacancy (neutral, and +2) or a proton at each O, or a hydride beside each metal atom, relaxed, undid that and relaxed again, and kept any form that was over 0.04 eV lower with no O–O or metal–metal bond. A wider search can still find lower ones. A sputtered or ALD film isn't made so, and its structure may differ.", "known_errors": "At three sites in r²SCAN with a whole hole, a 3×3×3 mesh in place of the four k-points changed the cross-section by 1% on average, and moved the edge and peaks by at most 0.1 eV, though a faint peak can come or go. No larger cell was tried, and no second code has repeated a spectrum.", "lab_check": "Six measured peaks of crystalline β-Ga₂O₃, In₂O₃ and Mg(OH)₂ were compared with our nearest ones. On the scale that we had fixed beforehand, from the highest peaks of ZnO and MgO, r²SCAN's with a whole hole were 1.0 eV off on average, or 30% of the peaks' spacing, which misses our bar of 15%. That matched different peaks of MgO, so after seeing the spectra we set the scale here on ZnO alone. On it the miss is 0.5 eV (15%) with a whole hole in either functional, which is no fresh test. Half a hole does as well on the oxides, but gives no separate first peak in the hydroxide. The heights weren't checked, and we found no measured spectrum of a film like these or of a defect.", "series": "O K edges: oxygen vacancies in amorphous In–Zn oxide (In:Zn = 1:2)", "cell": {"name": "cell 5, site 111", "atoms_with_no_defect": "In24 Zn48 O84", "side_Å": 12.48, "film's_density_g/cm³": 6.17}, "charge": "+2", "metals_about_the_vacant_site_in_the_perfect_film": "InZn3", "atoms_within_4_Å_of_the_defect_or_described_below,_by_their_numbers_in_this_cell,_xyz_in_Å": "the vacant site: 0.00 0.00 0.00; O 99: 1.21 0.68 0.91; Zn 40: -0.46 -0.13 1.78; In 14: -1.20 1.99 -0.84; Zn 41: 0.89 -2.31 -0.05; O 112: -1.43 0.20 -2.08; Zn 50: 2.11 1.16 -0.84; O 82: 0.84 2.47 -1.38; O 107: -1.00 2.64 1.17; O 135: 0.85 -2.26 -1.93; O 109: -2.33 0.05 2.13; O 73: 2.35 -1.98 1.04; In 8: 0.15 -0.70 -3.18; O 105: 0.13 -1.71 2.82; Zn 52: 2.83 -0.22 1.72; In 0: 1.04 2.47 2.09; O 144: -0.74 -3.39 0.01; O 78: -0.08 1.23 3.36; O 113: 3.22 -0.14 -1.58; O 93: -3.37 1.53 -0.62; Zn 56: -3.46 -0.25 -1.46", "about_this_form": ["The film doesn't go back once this defect is undone, so its changes include a lasting rearrangement."], "O": "atom 99", "is": "the most changed O within 4 Å", "neighbours_(and_how_many_O_each_metal_has)": "Zn at 2.02 Å (4 O), Zn at 2.02 Å (4 O), Zn at 2.05 Å (4 O), In at 2.15 Å (5 O)", "from_the_defect_Å": 1.66, "in_the_perfect_film": "Zn at 1.93 Å (4 O), Zn at 1.98 Å (4 O), In at 2.02 Å (5 O), Zn at 2.18 Å (5 O)", "moved_from_there_Å": 1.42, "initial-state_shift_in_r²SCAN_eV": 0.68, "of_which_the_change_from_the_perfect_film_eV": 0.81, "absorption_in_the_perfect_film": {"cross-section_in_Mb_at_every_0.5_eV_from_528_eV": {"r²SCAN, whole hole": "0.00 0.00 0.00 0.00 0.01 0.04 0.10 0.21 0.37 0.54 0.65 0.73 0.88 0.92 0.75 0.58 0.57 0.69 0.74 0.77 0.80 0.72 0.65 0.66 0.65 0.60 0.58 0.55 0.50 0.47 0.45 0.41 0.37 0.35 0.35 0.37 0.35 0.34 0.34 0.35 0.36", "r²SCAN, half a hole": "0.00 0.00 0.00 0.01 0.03 0.07 0.14 0.24 0.37 0.56 0.73 0.82 0.89 0.90 0.78 0.68 0.72 0.73 0.76 0.89 0.91 0.82 0.80 0.84 0.80 0.77 0.74 0.67 0.63 0.61 0.57 0.50 0.42 0.42 0.45 0.43 0.41 0.39 0.39 0.40 0.42", "LAK, whole hole": "0.00 0.00 0.00 0.00 0.01 0.05 0.12 0.24 0.39 0.54 0.63 0.72 0.88 0.89 0.69 0.54 0.55 0.66 0.70 0.74 0.77 0.69 0.63 0.63 0.62 0.56 0.54 0.53 0.49 0.47 0.43 0.40 0.36 0.34 0.35 0.37 0.34 0.33 0.33 0.34 0.35"}, "peaks_in_eV_(and_Mb)": {"r²SCAN, whole hole": "534.3 (0.93), 537.9 (0.80)", "r²SCAN, half a hole": "534.3 (0.91), 537.8 (0.93), 539.5 (0.84), 545.0 (0.45)", "LAK, whole hole": "534.2 (0.92), 537.9 (0.77)"}, "edge_eV": {"r²SCAN, whole hole": 531.63, "r²SCAN, half a hole": 531.56, "LAK, whole hole": 531.55}, "mean_energy_eV": {"r²SCAN, whole hole": 538.7, "r²SCAN, half a hole": 538.87, "LAK, whole hole": 538.66}}, "absorption_with_the_defect": {"cross-section_in_Mb_at_every_0.5_eV_from_528_eV": {"r²SCAN, whole hole": "0.00 0.00 0.00 0.00 0.00 0.02 0.08 0.33 0.75 0.86 0.72 0.60 0.59 0.67 0.76 0.82 0.85 0.80 0.76 0.75 0.75 0.70 0.62 0.51 0.46 0.48 0.48 0.47 0.46 0.46 0.47 0.45 0.40 0.35 0.33 0.36 0.40 0.41 0.38 0.37 0.35", "r²SCAN, half a hole": "0.00 0.00 0.00 0.00 0.01 0.05 0.17 0.44 0.79 0.98 0.82 0.60 0.57 0.68 0.80 0.89 0.92 0.92 0.95 1.01 0.96 0.83 0.71 0.62 0.60 0.62 0.62 0.59 0.57 0.58 0.58 0.53 0.45 0.40 0.41 0.44 0.45 0.45 0.44 0.42 0.38", "LAK, whole hole": "0.00 0.00 0.00 0.00 0.00 0.03 0.13 0.46 0.80 0.77 0.63 0.54 0.56 0.64 0.74 0.82 0.83 0.76 0.73 0.72 0.71 0.67 0.60 0.50 0.45 0.46 0.46 0.46 0.44 0.45 0.45 0.43 0.39 0.35 0.33 0.35 0.39 0.40 0.37 0.36 0.34"}, "peaks_in_eV_(and_Mb)": {"r²SCAN, whole hole": "532.3 (0.87), 535.9 (0.85), 546.3 (0.41)", "r²SCAN, half a hole": "532.5 (0.98), 537.6 (1.01), 545.8 (0.45)", "LAK, whole hole": "532.1 (0.83), 535.8 (0.84), 546.3 (0.40)"}, "edge_eV": {"r²SCAN, whole hole": 531.38, "r²SCAN, half a hole": 531.18, "LAK, whole hole": 531.23}, "mean_energy_eV": {"r²SCAN, whole hole": 538.5, "r²SCAN, half a hole": 538.59, "LAK, whole hole": 538.46}}, "change_from_the_perfect_film_eV": {"edge": {"r²SCAN, whole hole": -0.25, "r²SCAN, half a hole": -0.39, "LAK, whole hole": -0.32}, "mean energy": {"r²SCAN, whole hole": -0.2, "r²SCAN, half a hole": -0.28, "LAK, whole hole": -0.21}}, "run_times": ["r²SCAN ground state, with core levels and field gradients, in VASP, 2 runs (155 to 156 atoms): 506 to 573 s each on 16 vCPUs (AMD EPYC).", "r²SCAN single point with a core hole, and its absorption at that density, in VASP, 2 runs (155 to 156 atoms): 1,665 to 1,877 s each on 16 vCPUs (AMD EPYC, Intel Xeon).", "r²SCAN single point with half a core hole, and its absorption at that density, in VASP, 2 runs (155 to 156 atoms): 1,410 to 1,881 s each on 16 vCPUs (AMD EPYC, Intel Xeon).", "LAK single point with a core hole, and its absorption at that density, in VASP, 2 runs (155 to 156 atoms): 2,370 to 2,421 s each on 16 vCPUs (AMD EPYC, Intel Xeon).", "LAK ground state, with core levels and field gradients, in VASP, 2 runs (155 to 156 atoms): 568 to 672 s each on 16 vCPUs (AMD EPYC, Intel Xeon)."]}